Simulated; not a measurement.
{"formula": "Rb5Nb2S4Br9", "space_group": "Immm", "property": "refractive index and optical absorption", "method": {"name": "r²SCAN+rVV10 by independent particles, moved to HSE06's gap, without excitons, local fields, phonons or spin–orbit coupling", "program": "dft", "known_error": "In our tests on 54 crystals with direct gaps over 1.2 eV, it missed the refractive index measured below the gap by 3% on average, while Abbe numbers were about a quarter too high, and absorption near the edge was often only half the measured."}, "notes": ["The onsets share the error of HSE06's gap. We have no test on such crystals, and in our tests on other compounds of early transition metals HSE06 was usually wider than the measured gap, mostly an edge of absorption, by 0.4 to 1.0 eV.", "Coordinates of k are in the reciprocal axes of the conventional cell.", "The remaining notes are on the crystal's structure and ground state.", "The gap in r²SCAN+rVV10 is typically 20 to 30% too narrow, by our tests."], "values": {"refractive_index_at_long_wavelengths": 2.0, "electronic_permittivity": 4.02, "refractive_index_at_589_nm": 2.09, "refractive_index_at_589_nm_by_polarisation": {"along a": 2.04, "along b": 2.06, "along c": 2.17}, "birefringence_at_long_wavelengths": 0.09, "birefringence_at_589_nm": 0.13, "abbe_number": null, "onset_of_direct_absorption_at_1_per_μm_eV": 3.26, "onset_above_band_gap_eV": 0.55, "onset_of_direct_absorption_at_10_per_μm_eV": 3.84, "direct_absorption_at_589_nm_per_μm": 0, "efficiency_of_an_ideal_solar_cell_0.5_μm_thick_by_direct_absorption_percent": 2.5}, "structure": {"cell": {"a": 7.251, "b": 10.454, "c": 16.154}, "sites": [["Rb", "2a", 0, 0, 0], ["Rb", "8l", 0, 0.2774, 0.3393], ["Nb", "4j", 0.5, 0, 0.4107], ["S", "8n", 0.2448, 0.4037, 0], ["Br", "2b", 0, 0.5, 0.5], ["Br", "8l", 0, 0.2409, 0.1319], ["Br", "8m", 0.2512, 0, 0.2876]], "relaxed_in": "r²SCAN+rVV10", "starting_structure": "a guess, made by putting other elements into another crystal's structure, and relaxing or resizing it with learned potentials"}, "ground_state": {"method": "r²SCAN+rVV10", "program": "dft", "energy_above_hull_meV_per_atom": 0, "magnetic_order": "none"}, "notes_on_the_results": {"notes": ["Every transition is moved up by 0.78 eV, which makes the least direct gap 2.72 eV, as in HSE06. That is also its band gap, to within 0.02 eV.", "The transition across r²SCAN+rVV10's least direct gap, at the zone-boundary point k = (0.5, 0.5, 0.5), is forbidden or nearly so: its Kane energy 2|p|²/m is under 0.01 eV. The first transition at that point whose mean Kane energy is 1 eV or more lies 1.21 eV higher.", "Direct absorption that is under 1 per μm, but can still matter in a thick piece, begins at the least direct gap of 2.72 eV.", "Some polarisation reaches 1 per μm at 3.25 eV, and at 3.85 eV all of them do, a spread of 0.60 eV. By axis, it is first reached at 3.85 eV along a, 3.30 eV along b and 3.25 eV along c.", "Up to 10 eV, the mean ε₂, smoothed by 0.1 eV, has 5 peaks, of which the lowest in energy and the most prominent are 2.4 at 4.0 eV, 3.7 at 4.7 eV, 4.4 at 6.1 eV and 4.1 at 6.7 eV.", "The mean index rises by 0.0753 from 656 to 486 nm, for an Abbe number of 14.5, which doesn't count, since the crystal absorbs at or near those wavelengths.", "Sunlight (AM1.5G) offers 3.9 mA/cm² above the band gap of 2.71 eV, of which a film 500 nm thick on a mirror, with no reflection at its front, absorbs 1.1. With only the radiative loss of a perfect absorber with that gap, a film's efficiency would be 2.5%."]}, "run_times": {"this_property": ["HSE06 single point (20 atoms, 32 k-points): 30 s on 32 vCPUs (Intel Xeon).", "r²SCAN+rVV10 single point with independent-particle optics (20 atoms, 32 k-points, 16-point k-mesh for the optics, 196 bands, k·p interpolation between the k-points): 1.8 min on 4 vCPUs (Intel Xeon).", "r²SCAN+rVV10 single point with independent-particle optics (20 atoms, 32 k-points, 1 k-point for the optics, 48 empty bands): 1.8 min on 4 vCPUs (Intel Xeon).", "Together these used 31 vCPU-minutes."]}}